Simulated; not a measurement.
{"formula": "MgPd14Ga", "space_group": "P4/mmm", "property": "Bader charges", "method": {"name": "r²SCAN, with Bader's analysis of the density", "program": "our DFT code", "known_error": "In our tests on over 100 crystals, our DFT code's and VASP's mean charges of an element differed by 0.01 e in the median, and by about 0.3 e at most, in perchlorates, where our DFT code's match a calculation with all the electrons."}, "notes": ["Sites are numbered by element in the order of the structure's list, and are given only where an element's atoms differ by 0.05 e or more.", "A Bader charge is not an oxidation state: in a salt it's usually smaller, and in an alloy it also counts how the atoms share the space.", "Our own script averages the atoms' charges, and gives any maximum of the density on a bond between two like atoms of a non-metal or metalloid to those atoms.", "Electrons between the atoms, as in an electride, count as an atom's unless the density has a maximum there."], "values": {"mean_charges_e": {"Mg": 1.62, "Pd": -0.17, "Ga": 0.72}, "charges_of_unlike_sites_e": {"Pd1": -0.02, "Pd2": -0.01, "Pd3": -0.04, "Pd4": -0.31, "Pd5": -0.2}, "mean_basin_volumes_Å3": {"Mg": 5.2, "Pd": 15.8, "Ga": 11.7}}, "structure": {"cell": {"a": 5.539, "c": 7.761}, "sites": [["Mg", "1a", 0, 0, 0], ["Pd", "1b", 0, 0, 0.5], ["Pd", "1d", 0.5, 0.5, 0.5], ["Pd", "2e", 0, 0.5, 0.5], ["Pd", "2f", 0, 0.5, 0], ["Pd", "8r", 0.2518, 0.2518, 0.2454], ["Ga", "1c", 0.5, 0.5, 0]], "relaxed_in": "r²SCAN", "starting_structure": "a calculated one from the Alexandria database"}, "ground_state": {"method": "r²SCAN", "program": "our DFT code", "energy_above_hull_meV_per_atom": 16, "magnetic_order": "none"}, "run_times": {"this_property": ["Our DFT code, r²SCAN single point with Bader charges (16 atoms, 864 k-points): 45 s on 16 vCPUs (Intel Xeon)."]}}